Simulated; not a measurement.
{"formula": "Sr4CoTaO8", "space_group": "Cmmm", "property": "large polarons", "method": {"name": "r²SCAN+U (U = 2.3 eV on Co), by Fröhlich's model and Feynman's solution of it, from the band masses, the Born charges and the vibrations at Γ", "program": "dft", "known_error": "In our tests on six simple semiconductors and halides, the electrons' coupling lay within 20% of the value that follows from measurements in five (listed by Devreese, arXiv:cond-mat/0004497) and was half of it in CuCl (whose measured phonon we took from memory), and holes, edges of d or f bands and compounds of Pb, Bi or Po weren't tested."}, "notes": ["Spin–orbit coupling is left out. Where an edge is made of the levels of Ta, other than s levels, it can change that carrier's mass severalfold, and the other values change with the mass.", "Masses are in electron masses, at the polar phonons' energy from each band edge, and α is the Fröhlich coupling. The model leaves out short-range forces, which can trap a carrier whatever its α.", "Here k is in the reciprocal vectors of the cell that is given.", "The remaining notes are on the crystal's structure and ground state.", "In a compound of low-spin Fe, Co or Ni without moments, the gap in r²SCAN+U can be too wide as well as too narrow."], "values": {"electron_frohlich_coupling": 2.48, "electron_polaron_binding_meV": 165, "electron_polaron_mass_m_e": null, "hole_frohlich_coupling": 3.74, "hole_polaron_binding_meV": 250, "hole_polaron_mass_m_e": 6.1, "mean_longitudinal_polar_phonon_meV": 63}, "structure": {"cell": {"a": 5.462, "b": 12.661, "c": 5.445}, "sites": [["Sr", "4i", 0, 0.3514, 0], ["Sr", "4j", 0, 0.1443, 0.5], ["Co", "2a", 0, 0, 0], ["Ta", "2c", 0.5, 0, 0.5], ["O", "4i", 0, 0.1575, 0], ["O", "4j", 0, 0.3403, 0.5], ["O", "8o", 0.2468, 0, 0.247]], "relaxed_in": "r²SCAN+U (U = 2.3 eV on Co)", "starting_structure": "a calculated one, made by putting other elements into a structure from the Materials Project or the Crystallography Open Database and relaxing it with the learned potential PET-OMat"}, "ground_state": {"method": "r²SCAN+U", "program": "dft", "energy_above_hull_meV_per_atom": 0, "magnetic_order": "none"}, "notes_on_the_results": {"notes": ["ε∞ is 4.44 and ε₀ is 15.7, and 1/ε∞ − 1/ε₀, as a mean over directions, is 0.161. The longitudinal polar modes that screen most lie between 33 and 94 meV.", "Electrons, at the zone-boundary point k = (0, 1, 0): the conductivity mass is 0.73, and α uses ⟨√m⟩² = 1.1. Summed over the polar modes, α is 2.48, and with a mean phonon of 64 meV the length √(ħ/2mω) is 7.4 Å. The polaron is bound by 165 meV, and its mass is 1.6. With the band's anisotropy, the coupling adds to the polaron's mass, to first order, as α = 3.63 would in a round band. By direction and band, the masses run from about 0.45 to 350 or more, so one mass stands for them only roughly. The conductivity mass and the polaron's mass are unsure, since they depend on how the band is interpolated and averaged between the calculated directions. So the polaron's mass counts as no value. At 0.50 Å⁻¹ from this edge the band is still within 0.01 eV of it, so these carriers' values are rough.", "Holes, at the zone-boundary point k = (0, 1, 0): the conductivity mass is 1.9, and α uses ⟨√m⟩² = 2.4. Summed over the polar modes, α is 3.74, and with a mean phonon of 63 meV the length √(ħ/2mω) is 5.0 Å. The polaron is bound by 250 meV, and its mass is 6.1. With the band's anisotropy, the coupling adds to the polaron's mass, to first order, as α = 4.90 would in a round band. By direction and band, the masses run from about 0.95 to 21 or more, so one mass stands for them only roughly. So heavy a carrier, with so short a length, may really be a small polaron, which this model doesn't describe.", "Each band within 0.12 eV of an edge is calculated out to 0.4 Å⁻¹ from it, and interpolated smoothly between the calculated directions. The conductivity mass is from the carriers' mean squared speed in those bands, by Boltzmann's weights. Their kT is set to two fifths of the phonons' energy, so that a parabolic band's current would be carried at that energy.", "For the coupling and the range of masses, a band is taken as a parabola in each direction, which understates α and the polaron's mass where it flattens further out. Where it doesn't reach the phonons' energy, the parabola is fitted where it comes nearest to that, and is rough. In the coupling, a split-off band counts by its Boltzmann factor at 300 K, or is left out if it's over 0.04 eV away and flat in some direction. A polaron's mass is the conductivity mass times the factor that Feynman's whole solution gives for the ellipsoid that best fits its band."]}, "run_times": {"this_property": ["r²SCAN+U DFPT Γ-point phonons, permittivity and Born charges with their ground state (14 atoms, 96 k-points, further k-points of its own for the field's response): 45 s on 16 vCPUs (AMD EPYC).", "r²SCAN+U single point with band energies (14 atoms, 200 k-points, bands at 56 k-points): 10 s on 16 vCPUs (AMD EPYC).", "r²SCAN+U single point with band energies (14 atoms, 200 k-points, bands at 7 k-points): 14 s on 4 vCPUs (AMD EPYC).", "r²SCAN+U single point with band energies (14 atoms, 200 k-points, bands at 330 k-points): 60 s on 4 vCPUs (Intel Xeon).", "Together these used 20 vCPU-minutes."]}}